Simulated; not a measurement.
{"formula": "Pb2MgPuO8", "space_group": "Cmmm", "property": "band gap", "method": {"name": "HSE06, without phonons or spin–orbit coupling", "program": "dft", "known_error": "We have no test on such magnets, and in our tests on four magnetic dioxides of actinides HSE06 missed the measured gap by 0.3 eV on average."}, "notes": ["Whether the gap is direct is judged in the zone of the magnetic cell, which is twice as large as the crystal's primitive cell and folds its bands.", "Spin–orbit coupling, which is left out, splits a partly filled f shell, and may change this gap markedly.", "The remaining notes are on the crystal's structure and ground state.", "A partly filled 5f shell has several states in r²SCAN, and a calculation can end in one that is up to 0.1 eV per atom above the lowest, with another gap and another ranking of the magnetic orders.", "r²SCAN puts the filled 5f levels of plutonium too high and the empty ones too low, so the real gap may be much wider than r²SCAN's, as it was by 1.5 to 2 eV in our tests of three dioxides.", "r²SCAN can choose the wrong magnetic order, or give one to a crystal that really has none."], "caution": "The crystal's structure or ground state is in some doubt; see the notes after the results.", "structure": {"cell": {"a": 7.103, "b": 7.107, "c": 6.464}, "sites": [["Pb", "4k", 0, 0, 0.2431], ["Mg", "2b", 0.5, 0, 0], ["Pu", "2c", 0.5, 0, 0.5], ["O", "4g", 0.202, 0, 0], ["O", "4h", 0.193, 0, 0.5], ["O", "8n", 0, 0.3165, 0.2646]], "relaxed_in": "r²SCAN", "starting_structure": "a calculated one from the Alexandria database"}, "values": {"band_gap_eV": 2.65, "gap_type": "indirect", "least_direct_gap_eV": 2.79, "band_gap_with_spin_orbit_eV": null}, "ground_state": {"method": "r²SCAN", "program": "dft", "energy_above_hull_meV_per_atom": 55, "band_gap_eV": 1.03, "band_gap_with_spin_orbit_eV": 0.99, "magnetic_order": "antiferromagnetic"}, "notes_on_the_results": {"notes": ["HSE06 with spin–orbit coupling isn't set up here for magnets. The change that the coupling makes in r²SCAN would leave a gap of 2.60 eV, but what it does to this partly filled shell there needn't hold in HSE06.", "The remaining notes are on the crystal's structure and ground state.", "The ground state's moments on plutonium are the spins alone, without the orbital moments that spin–orbit coupling brings. The real moments on plutonium, and their order, may be quite different, or they may vanish."]}, "run_times": {"this_property": ["HSE06 single point with band energies, 2 runs (24 atoms, 3×3×3 k-mesh, bands at 7 k-points, spin-polarised): 8.6 to 12 min each on 16 vCPUs (Intel Xeon).", "PBEsol+U single point, 2 runs (24 atoms, 2×2×2 k-mesh, spin-polarised): 23 to 26 s each on 4 vCPUs (Intel Xeon).", "PBEsol+U search for the lowest filling of the orbitals (24 atoms, 2×2×2 k-mesh, spin-polarised, light settings): 3.9 min on 4 vCPUs (Intel Xeon).", "Together these used 5.9 vCPU-hours."]}}